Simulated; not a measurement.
{"formula": "CuVS3", "space_group": "Pnma", "property": "electric field gradients and quadrupole couplings", "method": {"name": "r²SCAN", "program": "dft", "known_error": "In our tests on 74 crystals, 83 quadrupole couplings of various elements lay typically 10% from the measured ones, and within 25% four times in five, though small ones can be far off."}, "notes": ["The gradients are for atoms at rest. Vzz is the tensor's principal value of largest size. A coupling is the size of eQVzz/h, for the isotope's tabulated quadrupole moment Q (Stone, IAEA, INDC(NDS)-0833, 2021). A site's number counts its element's sites in the structure's order.", "The remaining notes are on the crystal's structure and ground state.", "r²SCAN puts Cu's and Ag's filled d levels too high, so such a compound's gap is typically 0.6 to 1.1 eV too narrow, and can close."], "values": {"sites": {"Cu": {"Vzz_1e21_V_per_m2": -4.07, "asymmetry": 0.74, "Vzz_axis": "towards a neighbouring S", "isotope": "63Cu", "quadrupole_coupling_size_MHz": 21.6, "highest_NQR_line_MHz": 11.8}, "V": {"Vzz_1e21_V_per_m2": -4.57, "asymmetry": 0.1, "isotope": "51V", "quadrupole_coupling_size_MHz": 5.75, "highest_NQR_line_MHz": 1.23}, "S1": {"Vzz_1e21_V_per_m2": 3.0, "asymmetry": 0.67, "isotope": "33S", "quadrupole_coupling_size_MHz": 5.04, "highest_NQR_line_MHz": 2.7}, "S2": {"Vzz_1e21_V_per_m2": -2.67, "asymmetry": 0.14, "isotope": "33S", "quadrupole_coupling_size_MHz": 4.49, "highest_NQR_line_MHz": 2.25}, "S3": {"Vzz_1e21_V_per_m2": -6.65, "asymmetry": 0.26, "isotope": "33S", "quadrupole_coupling_size_MHz": 11.2, "highest_NQR_line_MHz": 5.64}}}, "structure": {"cell": {"a": 9.354, "b": 3.356, "c": 11.495}, "sites": [["Cu", "4c", 0.233, 0.25, 0.2143], ["V", "4c", 0.392, 0.25, 0.8704], ["S", "4c", 0.2736, 0.25, 0.4051], ["S", "4c", 0.4234, 0.25, 0.0957], ["S", "4c", 0.4229, 0.25, 0.6832]], "relaxed_in": "r²SCAN", "starting_structure": "a calculated one from the Alexandria database"}, "ground_state": {"method": "r²SCAN", "program": "dft", "energy_above_hull_meV_per_atom": 81, "magnetic_order": "none"}, "notes_on_the_results": {"notes": ["By Löwdin's projections, Cu's d orbitals hold 9.62 electrons, and dxy + dx²−y² − (dxz + dyz)/2 − dz² is −0.05, with z along the axis of Vzz. These counts move charge from anions to cations, so they compare only between sites with like neighbours, and to about 0.03 electron. A positive imbalance makes Vzz more positive, but uneven p orbitals, which aren't counted, often outweigh it."]}, "run_times": {"this_property": ["r²SCAN single point with electric field gradients (20 atoms, 108 k-points): 42 s on 4 vCPUs (Intel Xeon).", "r²SCAN single point (20 atoms, 108 k-points): 63 s on 4 vCPUs (Intel Xeon).", "Together these used 7.0 vCPU-minutes."]}}